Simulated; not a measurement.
{"formula": "HoNiSb2", "space_group": "P4/nmm", "property": "optical response and colour of a metal", "method": {"name": "r²SCAN", "program": "our DFT code", "known_error": "In our tests on 21 metals, its reflectance near 633 nm missed the measured one by 4 percentage points in the median, but by 19 to 28 in copper, TiN and AuAl₂, and in an earlier test by 38 in VN."}, "notes": ["The spectrum is that of independent particles, without local fields or spin–orbit coupling. The free electrons' damping isn't calculated, but taken as 0.1 eV. The transitions between bands are smeared by 0.1 eV, and their lifetimes, which would smooth peaks and dips, are left out.", "A reflectance is a flat surface's at normal incidence, and the colour is that of its mirror reflection in daylight. They and ε are means over polarisations. The film is free-standing and has that mean ε, and the sunlight is AM1.5G. The sphere is far smaller than the wavelength, and a value for a range is a mean over photon energy. The dip is the lowest clear local minimum from 390 to 750 nm, and its place is only rough.", "The 4f electrons of Ho are held in the core, so every transition from or to them is missing.", "The lowest plasmon is taken as the first energy at which ε₁ rises through zero with an ε₂ under 2, or under 5 if that zero is sharp. The strongest peak of energy loss can lie far higher. Over 8 eV ε₁ often grazes zero, so the plasmon can be many eV wide, and another zero could have counted. Its energy hasn't been tested against measurement.", "The remaining notes are on the crystal's structure and ground state.", "Ho is calculated as trivalent, with its 4f electrons held in the core, so their moment and levels are left out. Its PAW file is pslibrary's, regenerated with an added f projector that was set by agreement with VASP.", "The ground state's values with spin–orbit coupling are our DFT code's without it, plus the changes that VASP finds in r²SCAN, since our DFT code can't add it with our PAW files that hold 4f electrons in the core."], "values": {"unscreened_plasma_energy_of_free_electrons_eV": 4.36, "least_unscreened_plasma_energy_over_polarisations_eV": 2.65, "polarisation_of_plasmon_and_onset": "across c", "lowest_plasmon_eV": 16.35, "interband_onset_eV": null, "reflectance_percent": {"450 nm": 54, "550 nm": 40, "633 nm": 49, "650 nm": 52}, "permittivity_at_633_nm": {"ε1": -2.4, "ε2": 8.7}, "dip_in_reflectance": {"wavelength_nm": 560, "reflectance_percent": 40}, "interband_ε2": {"0.5 eV": 99, "0.75 eV": 54, "1 eV": 30, "1.25 eV": 23, "1.5 eV": 14, "2 eV": 8.4, "3 eV": 11, "5 eV": 8.7}, "plasmonic_quality_−ε1/ε2_at_633_nm": 0.28, "colour_CIELAB": {"L*": 72, "a*": 6, "b*": -10, "C*": 12}, "sunlight_absorbed_by_an_opaque_piece_percent": 39, "daylight_through_a_10_nm_film_percent": 37, "width_of_hyperbolic_range_eV": 0.0, "absorption_of_a_small_sphere_in_water_um2_per_um3": {"400 to 700 nm": 18, "700 to 1350 nm": 6.1}, "mean_interband_ε2_from_800_to_2500_nm": 38}, "structure": {"origin_choice": 2, "cell": {"a": 4.326, "c": 9.349}, "sites": [["Ho", "2c", 0.25, 0.25, 0.2379], ["Ni", "2a", 0.75, 0.25, 0], ["Sb", "2b", 0.75, 0.25, 0.5], ["Sb", "2c", 0.25, 0.25, 0.8604]], "relaxed_in": "r²SCAN", "starting_structure": "a calculated one from the Materials Project"}, "ground_state": {"method": "r²SCAN", "program": "our DFT code", "energy_above_hull_meV_per_atom": 66, "magnetic_order_without_4f_moments": "none"}, "notes_on_the_results": {"notes": ["The free electrons' plasma energy is 4.36 eV (5.0 across c and 2.7 along c). The plasmon is given for light polarised across c, where the crystal conducts best. That polarisation's ε₁ first rises through zero at 2.19 eV, but with an ε₂ of 10 that is too damped to count as a plasmon. The lowest zero that is sharp, or has little loss, is the plasmon at 16.35 eV.", "Up to 8 eV, the mean ε₂ of the transitions between bands has a local peak of 18 at 2.5 eV. For light polarised across c, the ε₂ of the transitions between bands is already over 1 at 0.3 eV, the lowest energy that is looked at, so no onset is given. A clear window, in which it stays under 1 just above the plasmon, is looked for only where the plasmon lies under 5 eV.", "At 633 nm, by axis, ε is −6.4 + 9.6i across c and 5.6 + 7.1i along c. Depending on the polarisation, it reflects 59% across c and 30% along c, a contrast of 29 points.", "Between 0.5 and 5 eV, a small sphere of it in water absorbs with its most prominent peak at 2.07 eV, where its cross-section for each volume is 19 μm² per μm³ and ε is −3.3 + 9.4i for the polarisation that absorbs most. By 5 eV that cross-section has risen further, to 52. The sphere's plasmon needs ε₁ near −3.5 and a small ε₂.", "From 2.49 eV to 4.59 eV, ε₁ is negative for one polarisation and positive for another, and that is the widest of several such stretches. But to count as hyperbolic it has to be larger in size than ε₂ in both, and no such range is 0.05 eV wide. Within that stretch it comes nearest at 2.80 eV, where ε is −7.1 + 12i across c and 6.4 + 12i along c."]}, "run_times": {"this_property": ["Our DFT code, r²SCAN single point with independent-particle optics (8 atoms, 384 k-points, 70 empty bands): 17 min on 4 vCPUs (AMD EPYC)."]}}